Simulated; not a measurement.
{"formula": "ZrP2O6F2", "space_group": "P-3m1", "property": "refractive index and optical absorption", "method": {"name": "r²SCAN+rVV10 by independent particles, moved to HSE06's gap, without excitons, local fields, phonons or spin–orbit coupling", "program": "dft", "known_error": "In our tests on 54 crystals with direct gaps over 1.2 eV, it missed the refractive index measured below the gap by 3% on average, while Abbe numbers were about a quarter too high, and absorption near the edge was often only half the measured."}, "notes": ["Local fields would lower the index and the absorption most for light polarised perpendicular to its layers. In our tests on four layered semiconductors, that index less the one within the layers was 0.2 to 0.6 too high, so a large birefringence may be half the real one, and a small one many times too small or of the wrong sign.", "The remaining notes are on the crystal's structure and ground state.", "The gap in r²SCAN+rVV10 is typically 20 to 30% too narrow, by our tests."], "values": {"refractive_index_at_long_wavelengths": 1.62, "electronic_permittivity": 2.64, "refractive_index_at_589_nm": 1.64, "refractive_index_at_589_nm_by_polarisation": {"across c": 1.67, "along c": 1.59}, "birefringence_at_long_wavelengths": 0.069, "birefringence_at_589_nm": 0.074, "abbe_number": 53, "onset_of_direct_absorption_at_1_per_μm_eV": 6.59, "onset_above_band_gap_eV": 0.59, "onset_of_direct_absorption_at_10_per_μm_eV": 6.88, "direct_absorption_at_589_nm_per_μm": 0, "efficiency_of_an_ideal_solar_cell_0.5_μm_thick_by_direct_absorption_percent": 0.0}, "structure": {"cell": {"a": 5.464, "c": 5.695}, "sites": [["Zr", "1a", 0, 0, 0], ["P", "2d", "1/3", "2/3", 0.2771], ["O", "6i", 0.1796, 0.8204, 0.2067], ["F", "2d", "1/3", "2/3", 0.549]], "relaxed_in": "r²SCAN+rVV10", "starting_structure": "a calculated one from the Open Quantum Materials Database"}, "ground_state": {"method": "r²SCAN+rVV10", "program": "dft", "energy_above_hull_meV_per_atom": 0, "magnetic_order": "none"}, "notes_on_the_results": {"notes": ["Every transition is moved up by 1.20 eV, which makes the least direct gap 6.00 eV, as in HSE06. That is also its band gap.", "The transition across r²SCAN+rVV10's least direct gap, at Γ, is forbidden or nearly so: its Kane energy 2|p|²/m is under 0.01 eV. The first transition at that point whose mean Kane energy is 1 eV or more lies 0.95 eV higher.", "Direct absorption that is under 1 per μm, but can still matter in a thick piece, begins at the least direct gap of 6.00 eV.", "Some polarisation reaches 1 per μm at 6.58 eV, and at 6.68 eV all of them do, a spread of 0.10 eV. By axis, it is first reached at 6.58 eV across c and 6.68 eV along c.", "Up to 13 eV, the mean ε₂, smoothed, has a peak of 4.1 at 7.5 eV.", "The onsets share the error of HSE06's gap. In our tests on crystals other than halides to which it gave 4 to 6 eV, HSE06 missed 14 measured band gaps by 0.4 eV on average, nearly always too narrow, and 28 edges of absorption by as much, either way.", "The remaining notes are on the crystal's structure and ground state.", "The crystal's relaxation began in space group P-3 with 11 atoms in the primitive cell, and ended within 0.03 Å of the higher symmetry of space group P-3m1."]}, "run_times": {"this_property": ["HSE06 single point (11 atoms, 4×4×4 k-mesh): 9 s on 16 vCPUs (AMD EPYC).", "r²SCAN+rVV10 single point with independent-particle optics, 2 runs (11 atoms, 5×5×5 k-mesh): 13 s (1 k-point for the optics, 26 empty bands) and 8.1 min (38 empty bands) on 4 vCPUs (AMD EPYC).", "Together these used 36 vCPU-minutes."]}}